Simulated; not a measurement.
{"formula": "Ba2Ta2O7", "space_group": "C2/m", "property": "relaxed structure and formation energy", "method": {"name": "r²SCAN", "program": "dft", "known_error": "On oxides and halides in our tests, it missed measured formation enthalpies by 0.07 eV per atom and volumes by 1% on average. Its competing phases and elements may have used any of our builds. Put on one zero, their energies agreed within 0.13 meV per atom in nine of ten, but about one magnetic run in fifty ended in another state."}, "notes": ["A learned potential took the relaxation's first steps, and DFT finished it. No distortion of lower symmetry was looked for, except any that an order of spins or orbitals brings, so the crystal may be unstable against one.", "The values with spin–orbit coupling rest on a further run, with no atom moved. All the others leave it out.", "The hull is built from a list of measured and predicted phases of these elements, in the same method. Most of those were relaxed by a learned potential and then loosely by DFT, which in a few left the potential's cell as it was.", "In our tests the cohesive energies of 22 transition metals missed by 0.4 eV per atom on average, and a compound carries its elements' errors in proportion.", "A label such as O1 counts that element's sites, in the structure's order.", "The formation energy is relative to bcc Ba, bcc Ta and O₂ molecules.", "In a wide-gap oxide of Ti, V, Nb, Ta, Mo or W, the gap in r²SCAN is typically 0 to 15% below the measured edge of absorption, by our tests."], "structure": {"cell": {"a": 7.961, "b": 10.555, "c": 5.474, "beta": 101.68}, "sites": [["Ba", "4g", 0, 0.304, 0], ["Ta", "4i", 0.2229, 0, 0.4143], ["O", "2c", 0, 0, 0.5], ["O", "4i", 0.3858, 0, 0.7038], ["O", "8j", 0.2396, 0.1428, 0.2298]], "relaxed_in": "r²SCAN", "before_relaxation": {"source": "a calculated one from the Alexandria database", "space_group": "C2/m", "cell": {"a": 8.065, "b": 10.684, "c": 5.545, "beta": 101.85}, "sites": [["Ba", "4g", 0, 0.3056, 0], ["Ta", "4i", 0.2205, 0, 0.4123], ["O", "2c", 0, 0, 0.5], ["O", "4i", 0.3834, 0, 0.7012], ["O", "8j", 0.2377, 0.1423, 0.2278]]}}, "values": {"formation_energy_eV_per_atom": -3.161, "energy_above_hull_meV_per_atom": 145, "cohesive_energy_eV_per_atom": 6.79, "band_gap_eV": 4.71, "gap_is_direct": false, "least_direct_gap_eV": 4.73, "density_g_per_cm3": 5.52, "volume_Å3_per_atom": 20.47, "magnetic_order": "none", "formation_energy_with_spin_orbit_eV_per_atom": -3.16, "band_gap_with_spin_orbit_eV": 4.7, "least_direct_gap_with_spin_orbit_eV": 4.72, "dimensions_of_bonding": 3, "is_polar": false, "nearest_neighbours_Å": {"Ta–O": 1.83, "Ba–O": 2.67}, "neighbours": {"Ba": "6 O (4 at 2.67 and 2 at 2.69 Å)", "Ta": "4 O (3 at 1.83 and 1 at 1.93 Å) [TaO₄ tetrahedron]", "O1": "2 Ta at 1.93 Å (180° apart)", "O2": "1 Ta at 1.83 Å and 2 Ba at 2.67 Å", "O3": "1 Ta at 1.83 Å and 2 Ba at 2.67 and 2.69 Å"}, "shortest_distances_of_other_pairs_Å": {"Ta–Ta": 3.85}, "lowest_mixture_of_other_formulas": [{"formula": "Ba5Ta4O15", "space_group": "P-3m1", "share_of_atoms": 0.727, "formation_energy_eV_per_atom": -3.315, "structure_is_from": "the Materials Project"}, {"formula": "BaTa2O6", "space_group": "Pbam", "share_of_atoms": 0.273, "formation_energy_eV_per_atom": -3.283, "structure_is_by_analogy": true}], "energy_above_that_mixture_meV_per_atom": 145}, "notes_on_the_results": {"notes": ["Through its 6 O, Ba shares edges with 3 Ba, and corners with 6 Ta. Through its 4 O, Ta shares corners with 6 Ba and 1 Ta (Ta–O–Ta 180°).", "Another structure of this formula, one from the Materials Project in space group Cmcm, lies 132 meV per atom below the crystal. That structure has a formation energy of −3.293 eV per atom and 14.8 Å³ per atom, and is listed with 22 atoms in its primitive cell. On its own mesh of k-points, that structure's gap is 3.5 eV in r²SCAN.", "No moments survive from a start with parallel spins.", "The band gap is indirect, from a point near k = (0, 0.42, 0) to Γ. At their nearest, the two edges' k-points lie 0.25 Å⁻¹ apart. The least direct gap lies at Γ. Here k is in the reciprocal axes of the conventional cell."]}, "run_times": {"relaxation_and_ground_state": ["The learned potential PET-MAD, first guess at the structure, which DFT may not use (11 atoms): 11 s on 4 vCPUs (Intel Xeon).", "r²SCAN single point, 3 runs (11 atoms): from 6 s (24 k-points) to 11 s (48 k-points, spin-polarised) on 4 vCPUs (AMD EPYC), summing to 27 s.", "r²SCAN relaxation (11 atoms, 48 k-points, 5 steps): 8 s on 4 vCPUs (AMD EPYC).", "r²SCAN single point with band energies (11 atoms, 48 k-points, bands at 85 k-points): 7 s on 16 vCPUs (AMD EPYC).", "r²SCAN single point with band energies (11 atoms, 48 k-points, bands at 13 k-points): 7 s on 4 vCPUs (AMD EPYC).", "r²SCAN+SOC single point with band energies (11 atoms, 24 k-points, bands at 12 k-points): 8 s on 16 vCPUs (AMD EPYC).", "Together these used 7.5 vCPU-minutes."]}}